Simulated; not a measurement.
{"formula": "Ca3SbBr3", "space_group": "Pm-3m", "property": "spin–orbit splittings at the band edges", "method": {"name": "r²SCAN with spin–orbit coupling", "program": "dft", "known_error": "In our tests on 11 semiconductors with no atom heavier than tellurium, r²SCAN's split-off energies were typically 5% under the measured ones (in Carrier and Wei, arXiv:cond-mat/0403409), while its gaps are usually too narrow, and its spin splittings have had only one test against measurement (Sakano et al., arXiv:1205.3005)."}, "notes": ["The bands, and so the gap, were made self-consistent with spin–orbit coupling, with no atom moved.", "The crystal has an inversion, which with time reversal keeps every level twofold, so no band's spins are split.", "The remaining notes are on the crystal's structure and ground state.", "The gap in r²SCAN+rVV10 is typically 20 to 30% too narrow, by our tests.", "With spin–orbit coupling a gap in r²SCAN+rVV10 is usually too narrow, so it needn't be nearer the real one than the gap without."], "values": {"r²SCAN_gap_without_the_coupling_eV": 1.96, "r²SCAN_gap_with_the_coupling_eV": 1.79, "valence_top_at": "Γ", "conduction_bottom_at": "Γ", "valence_split_off_energy_eV": 0.52, "valence_spin_splitting_meV": 0, "valence_spin_splitting_coefficient_α_eV_Å": 0, "conduction_split_off_energy_eV": 0.006, "conduction_spin_splitting_meV": 0, "conduction_spin_splitting_coefficient_α_eV_Å": 0}, "structure": {"cell": {"a": 6.065}, "sites": [["Ca", "3c", 0, 0.5, 0.5], ["Sb", "1b", 0.5, 0.5, 0.5], ["Br", "3d", 0.5, 0, 0]], "relaxed_in": "r²SCAN+rVV10", "starting_structure": "a calculated one, made by putting other elements into a structure from the Materials Project or the Crystallography Open Database and relaxing it with the learned potential PET-OMat"}, "ground_state": {"method": "r²SCAN+rVV10", "program": "dft", "energy_above_hull_meV_per_atom": 0, "magnetic_order": "none"}, "notes_on_the_results": {"notes": ["Without the coupling, the valence edge at Γ is a threefold level. With it, the edge there is fourfold, counting spins, and a twofold level lies 519 meV lower, which is the split-off energy.", "Without the coupling, the conduction edge at Γ is a threefold level. With it, the edge there is fourfold, counting spins, and a twofold level lies 5.9 meV higher, which is the split-off energy."]}, "run_times": {"this_property": ["r²SCAN single point, 2 runs (7 atoms): 6 s (54 k-points) and 7 s (256 k-points) on 4 vCPUs (Intel Xeon).", "r²SCAN single point with band energies, 2 runs (7 atoms, 54 k-points): 5 s (bands at 2 k-points) and 11 s (bands at 19 k-points) on 4 vCPUs (Intel Xeon).", "r²SCAN+SOC single point with band energies (7 atoms, 54 k-points, with a search for the band edges over many further k-points): 4 s on 16 vCPUs (AMD EPYC).", "Together these used 3.0 vCPU-minutes."]}}